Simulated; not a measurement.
{"formula": "Sr3MgPdO6", "space_group": "R-3c", "property": "band gap", "method": {"name": "HSE06, without phonons or spin–orbit coupling, but for the values that name the coupling", "program": "dft", "known_error": "We have no test on such crystals, and in our tests on nine compounds of Pd, Pt or Ir without moments, none an oxide, fluoride or chloride, HSE06 missed the measured gap by 0.3 eV on average, either way."}, "notes": ["If this gap lies between the filled and the empty d levels of Pd, excitations within that shell can absorb light far below it.", "Coordinates of k are in the reciprocal axes of the conventional cell."], "values": {"band_gap_eV": 4.01, "gap_type": "indirect, but nearly direct", "valence_top_at": "zone-boundary point k = (0.5, 0.5, 0)", "conduction_bottom_at": "Γ", "least_direct_gap_eV": 4.04, "least_direct_gap_at": "Γ", "band_gap_with_spin_orbit_eV": 3.99}, "structure": {"cell": {"a": 9.635, "c": 11.014}, "sites": [["Sr", "18e", 0.3667, 0, 0.25], ["Mg", "6a", 0, 0, 0.25], ["Pd", "6b", 0, 0, 0], ["O", "36f", 0.0218, 0.1726, 0.3851]], "relaxed_in": "r²SCAN", "starting_structure": "a guess, made by putting other elements into another crystal's structure, and relaxing or resizing it with learned potentials"}, "ground_state": {"method": "r²SCAN", "program": "dft", "energy_above_hull_meV_per_atom": 0, "band_gap_eV": 2.64, "magnetic_order": "none"}, "notes_on_the_results": {"notes": ["The gap with spin–orbit coupling is HSE06's, less the 0.02 eV that the coupling takes from the gap in r²SCAN on this structure."]}, "run_times": {"this_property": ["HSE06 single point with band energies (22 atoms, 32 k-points, bands at 1 k-point): 27 s on 16 vCPUs (AMD EPYC).", "r²SCAN+SOC single point with band energies (22 atoms, 32 k-points, with a search for the band edges over many further k-points): 18 s on 16 vCPUs (AMD EPYC).", "Together these used 12 vCPU-minutes.", "Of these, the runs added for a study of the band edges with spin–orbit coupling (methods run: r²SCAN+SOC) used 4.8 vCPU-minutes.", "A calculation may also rest on runs that weren't added for it."]}}